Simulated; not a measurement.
{"material": "amorphous Ta₅₀Al₅₀", "nominal_atomic_percent": {"Al": 50, "Ta": 50}, "how_its_cells_were_made": "The learned potential PET-MAD-S 1.6 cooled 6 melts of about 100 atoms (starting temperature 2800 to 3100 K) at 31 to 290 K/ps, with its pressure corrected to DFT's, to 45% of their starting temperature, and then to 300 K in a few ps. VASP, in r²SCAN at one k-point, without spin, then relaxed each glass's atoms and volume at 0 K. So fast a quench leaves more disorder than a real glass has, and the composition may really crystallise or unmix.", "cell": "Number 6 of 6. One cell's values scatter about the glass's.", "atoms_in_the_cell": {"Al": 50, "Ta": 50}, "structure": {"method": "A learned potential's quench, relaxed in r²SCAN by VASP.", "cubic_cell_side_angstrom": 11.941, "positions_angstrom": {"Al": [[9.83, 1.27, 9.85], [3.27, 6.95, 0.9], [1.65, 11.82, 1.68], [4.98, 9.89, 3.81], [1.53, 2.17, 3.57], [6.45, 1.23, 0.79], [11.03, 5.21, 0.25], [9.07, 6.25, 8.35], [4.3, 4.09, 0.67], [0.9, 9.96, 9.84], [10.52, 1.9, 4.81], [5.46, 8.26, 10.98], [3.23, 8.35, 9.53], [4.0, 2.05, 2.36], [2.95, 10.73, 8.31], [2.75, 9.64, 0.07], [1.72, 3.3, 9.55], [9.67, 3.61, 2.98], [9.35, 8.62, 4.58], [7.0, 10.78, 2.09], [3.09, 0.17, 10.7], [5.59, 8.45, 5.91], [11.25, 1.32, 2.05], [2.52, 8.89, 3.06], [3.97, 4.25, 8.09], [1.87, 11.83, 6.35], [10.33, 10.8, 9.25], [3.1, 11.54, 3.86], [0.38, 9.47, 1.45], [7.07, 3.21, 2.33], [10.09, 7.81, 1.89], [5.14, 3.56, 4.1], [8.53, 2.48, 7.85], [10.98, 8.23, 8.92], [5.69, 5.08, 6.1], [2.27, 5.96, 9.33], [1.29, 7.71, 7.73], [3.61, 1.66, 5.3], [9.94, 11.06, 4.95], [5.1, 8.92, 1.47], [6.27, 7.01, 8.1], [0.33, 4.51, 4.43], [8.06, 9.16, 9.8], [9.1, 9.51, 7.11], [7.05, 5.47, 3.66], [10.45, 9.46, 11.59], [11.23, 2.99, 8.49], [7.2, 1.75, 10.15], [0.34, 3.8, 1.86], [5.21, 0.33, 8.88]], "Ta": [[5.99, 10.9, 11.13], [7.3, 6.44, 10.53], [11.62, 5.51, 9.48], [9.19, 4.16, 10.2], [6.76, 4.41, 8.62], [0.99, 5.02, 7.13], [7.96, 6.69, 5.87], [5.87, 0.79, 3.85], [4.38, 6.81, 3.95], [4.46, 2.68, 10.32], [9.77, 7.09, 10.97], [10.16, 4.3, 6.33], [9.1, 2.38, 0.54], [7.17, 8.03, 3.21], [11.86, 8.77, 4.0], [11.66, 2.71, 11.29], [0.39, 11.59, 4.16], [7.76, 11.6, 8.48], [10.87, 7.14, 6.42], [3.13, 1.65, 7.93], [8.61, 0.95, 3.05], [11.58, 11.83, 11.67], [2.95, 4.24, 5.5], [9.83, 10.53, 2.21], [5.73, 2.35, 6.89], [2.77, 4.72, 2.76], [0.84, 7.58, 11.23], [9.95, 6.11, 4.02], [3.69, 6.76, 7.01], [6.73, 3.95, 11.61], [10.6, 0.57, 7.16], [2.86, 9.29, 5.79], [7.94, 0.77, 5.85], [8.52, 5.57, 1.22], [4.28, 11.5, 1.3], [4.68, 5.73, 10.35], [4.93, 11.34, 6.3], [7.84, 8.64, 0.54], [0.83, 2.34, 6.29], [5.88, 6.31, 1.23], [0.0, 9.92, 6.83], [0.75, 6.69, 2.19], [1.78, 4.92, 11.81], [2.18, 2.24, 0.43], [0.69, 0.63, 9.08], [7.77, 3.38, 5.14], [1.68, 6.9, 5.01], [5.46, 9.54, 8.46], [8.65, 11.5, 11.63], [7.35, 10.32, 4.97]]}}, "density": {"method": "The volume that VASP's r²SCAN gave after the learned potential's quench.", "known_error": "Against 31 measured amorphous metals it was 3% high on average, and its root-mean-square error in a change was 9%.", "g_per_cm3": 10.1}, "resistivity": {"method": "Calculated by the Kubo–Greenwood formula, in r²SCAN without spin, by our plane-wave PAW DFT code, at 500 eV on a shifted 3×3×3 mesh. The formula's delta function is broadened to a half-width of 0.1 eV at 1/e of its height. The conductivity is averaged over the axes. The structure is VASP's relaxed one, with no thermal motion, so the temperature enters only by the Fermi function. Spin–orbit coupling, localisation beyond the cell, and a real sample's impurities, voids and surfaces are left out.", "known_error": "It narrowly missed our bar on 93 measured amorphous metals with under 40% of Mn, Fe and Co. It was about 10% low on average, and the root-mean-square error of the logarithm was 26% (32% among films), against 53% for one constant. By a split made afterwards, the 71 that are based on transition metals give 21% against 28%, with 83% of clearly different pairs in the right order, where our bar is 85%. All ten that measure over 300 µΩ cm came out at 0.4 to 0.7 of that. Only one of the 93 held nitrogen, and none was a boride or phosphide of an early transition metal.", "at_300_k_microohm_cm": 212.0, "at_other_broadenings_microohm_cm": {"0.05 eV": 212.0, "0.2 eV": 215.0, "0.4 eV": 201.0}, "notes_on_the_results": {"cautions": ["The ten checked alloys that were calculated at over 200 µΩ cm came out at 0.5 to 1.4 of their measured values, and mostly too low."]}}, "density_of_states": {"method": "Our sums over the same levels, in r²SCAN without spin, by our plane-wave PAW DFT code, each broadened by exp(−x²/s²) with s = 0.15 eV, and counting both spins.", "known_error": "It wasn't checked against measurements. A measured Sommerfeld coefficient is larger than the bare one, by the electrons' coupling to vibrations and spins.", "at_the_fermi_level_per_ev_and_atom": 0.47}, "run_times": ["r²SCAN ground state and Kubo–Greenwood sums in our DFT code (100 atoms): 185 s on 16 vCPUs (AMD EPYC)."]}